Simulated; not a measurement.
{"material": "amorphous Si₇₄Ti₂₁Ge₅ oxide", "family": "silicate glasses and oxynitrides", "design": {"base": "Si", "second": "Ti", "second_percent": 21, "third": "Ge", "third_percent": 5, "fourth": null, "fourth_percent": 0, "nitrogen": 0}, "nominal_atomic_percent": {"Ge": 1.67, "O": 66.67, "Si": 24.67, "Ti": 7.0}, "method": "One cell of this glass, which learned potentials quenched from the melt and DFT then relaxed. One cell's values scatter about the glass's. Springs kept the hot anions from pairing. So fast a quench leaves more disorder than a real glass has, and the composition may really crystallise or unmix. VASP then calculated the cells in r²SCAN+rVV10 at one k-point, without spin. A cell counts as relaxed if no force is over 0.15 eV/Å. A learned potential proposes how the ions follow a strain or a field, and directions in which it slides are pinned. That can leave one cell's modulus a fifth too high. The moduli are Voigt's averages, an upper bound. Neighbours are counted within 1.32 times the cation's usual distance to its three nearest anions, and their means are over the cations. The mean bond length averages each kind of bond's median. The formation energy is from the elements' crystals and molecules, whose runs had their own cutoff and k-meshes, with no correction. The electrons' responses are plain r²SCAN's. The spectrum is of independent electrons on a finer mesh, with the empty bands raised by HSE06's shift. Tauc's line is fitted where α is 30,000 to 200,000 per cm, and no gap is given where it ends well below the cells' lowest transitions. The index is at 633 nm, from ε∞ in a finite field, with that spectrum's dispersion.", "check_against_measurements": {"summary": "Against measurements on dense films and bulk glasses of oxides and oxynitrides, this method's mean error, and its root-mean-square error in a change, were: density 1% low and 5% (45 cases); Young's modulus 18% low and 21% (29 cases); index 1% high and 3% (34 cases); dielectric constant κ 3% low and 37% (76 cases); Tauc gap 13% low and 23% (31 cases, and 1 with no value). Over amorphous materials of all sorts, they were 1% high and 2% for 50 bond lengths, and 1% high and 13% for 53 coordination numbers. No formation energy or thermal conductivity was compared.", "properties": {"density": {"bar": "met", "least_change_taken_as_resolved": "12%"}, "Young's modulus": {"bar": "missed, with an error in a change of 21% (23% among films), against a bar of 11% and 64% for predicting no change", "least_change_taken_as_resolved": "26%"}, "refractive index": {"bar": "missed, with an error in a change of 4.1% among films, against a bar of 3.5% and 19% for predicting no change", "least_change_taken_as_resolved": "7%"}, "dielectric constant κ": {"bar": "missed, with an error in a change of 37% (45% among films), against a bar of 15% and 90% for predicting no change", "least_change_taken_as_resolved": "57%"}, "Tauc gap": {"bar": "missed, with an error in a change of 23%, against a bar of 9% and 39% for predicting no change", "least_change_taken_as_resolved": "26%"}, "mean bond length": {"bar": "missed, with an error in a change of 2.7% among films, against a bar of 2% and 22% for predicting no change", "least_change_taken_as_resolved": "4%"}, "mean coordination number": {"bar": "missed, with an error in a change of 13% (15% among films), against a bar of 10% and 69% for predicting no change", "least_change_taken_as_resolved": "17%"}}}, "atoms_in_the_cell": {"Ge": 1, "O": 66, "Si": 25, "Ti": 7}, "density_g_per_cm3": 2.618, "youngs_modulus_gpa": 74.478, "mean_coordination": 4.091, "mean_bond_length_angstrom": 1.67, "formation_energy_ev_per_atom": -2.981, "static_dielectric_constant": 5.715, "refractive_index": 1.639, "tauc_gap_ev": 4.708, "bulk_modulus_gpa": 44.535, "shear_modulus_gpa": 30.492, "electronic_dielectric_constant": 2.626, "hse06_gap_between_levels_at_gamma_ev": 4.387, "failures": [], "structure_from_the_learned_potential": {"cubic_cell_side_angstrom": 11.14, "positions_angstrom": {"Ge": [[7.106, 1.479, 8.069]], "O": [[10.151, 4.865, 10.925], [9.36, 2.359, 0.082], [4.876, 8.146, 3.406], [8.812, 9.742, 8.493], [9.35, 6.868, 1.819], [9.867, 7.428, 4.273], [2.97, 1.634, 2.363], [7.979, 3.68, 1.856], [6.848, 8.475, 7.394], [4.942, 5.487, 8.142], [11.091, 0.913, 5.274], [1.055, 0.29, 0.138], [8.921, 9.258, 5.89], [8.667, 1.194, 2.448], [5.157, 1.46, 5.28], [2.337, 4.175, 2.246], [6.618, 3.697, 4.598], [2.407, 10.154, 1.941], [11.112, 5.678, 8.579], [8.574, 5.253, 3.849], [10.988, 9.27, 1.117], [5.029, 7.189, 5.956], [7.07, 0.045, 4.248], [10.258, 7.4, 10.321], [9.081, 9.798, 3.352], [7.851, 8.609, 0.03], [9.798, 5.108, 6.36], [6.585, 11.063, 7.504], [4.241, 5.891, 3.746], [6.869, 1.73, 0.605], [9.206, 7.289, 7.631], [0.492, 2.858, 6.909], [4.291, 1.722, 0.138], [1.354, 6.073, 10.83], [0.421, 7.013, 6.366], [0.165, 9.565, 4.721], [7.152, 10.35, 1.748], [7.235, 5.493, 6.526], [6.312, 6.119, 2.137], [4.493, 3.764, 6.256], [2.322, 8.247, 7.55], [2.638, 7.693, 5.017], [0.724, 3.211, 4.23], [3.725, 4.436, 11.111], [2.249, 9.746, 9.632], [2.285, 0.012, 4.355], [3.886, 6.951, 1.239], [9.43, 2.851, 5.285], [8.778, 1.252, 8.504], [10.947, 10.942, 9.12], [4.637, 10.942, 3.283], [0.037, 3.224, 1.628], [0.251, 0.171, 2.718], [2.879, 3.766, 8.375], [0.508, 2.991, 10.046], [6.955, 2.687, 6.815], [6.062, 10.765, 10.562], [5.215, 3.532, 2.244], [0.036, 5.414, 3.084], [3.609, 7.396, 9.669], [4.543, 9.412, 8.242], [5.988, 1.962, 9.286], [5.203, 9.961, 5.696], [2.709, 5.714, 6.696], [2.018, 1.078, 8.825], [8.73, 10.934, 10.746]], "Si": [[0.847, 4.008, 2.807], [5.499, 0.016, 4.611], [4.144, 7.291, 4.606], [9.78, 6.199, 3.228], [10.632, 3.351, 0.119], [7.378, 10.151, 0.165], [8.247, 2.209, 1.244], [3.187, 8.693, 8.833], [11.024, 2.518, 5.432], [8.533, 8.711, 7.337], [3.097, 0.143, 2.926], [4.875, 6.771, 2.468], [5.728, 2.894, 5.714], [2.02, 7.158, 6.421], [1.319, 11.069, 9.725], [9.809, 8.999, 4.554], [0.679, 11.039, 4.271], [5.7, 1.255, 10.74], [5.709, 9.767, 7.217], [0.877, 10.493, 1.451], [8.011, 10.947, 2.964], [3.748, 4.673, 7.378], [10.428, 6.278, 7.243], [11.036, 5.991, 10.178], [9.359, 11.055, 9.25]], "Ti": [[9.572, 8.183, 0.624], [8.429, 4.34, 5.465], [3.664, 3.08, 1.392], [3.171, 6.094, 10.954], [1.4, 2.744, 8.49], [6.646, 4.431, 2.78], [6.089, 6.544, 7.218]]}}, "structure_relaxed_by_dft": {"cubic_cell_side_angstrom": 11.116, "positions_angstrom": {"Ge": [[7.084, 1.493, 8.05]], "O": [[10.116, 4.848, 10.898], [9.355, 2.333, 0.073], [4.898, 8.131, 3.437], [8.796, 9.713, 8.495], [9.345, 6.87, 1.803], [9.823, 7.407, 4.278], [2.962, 1.641, 2.371], [7.973, 3.678, 1.833], [6.834, 8.476, 7.371], [4.95, 5.451, 8.134], [11.102, 0.9, 5.289], [1.066, 0.325, 0.14], [8.911, 9.264, 5.883], [8.647, 1.186, 2.435], [5.133, 1.459, 5.254], [2.345, 4.196, 2.252], [6.594, 3.691, 4.558], [2.412, 10.138, 1.923], [11.072, 5.665, 8.559], [8.544, 5.236, 3.828], [10.965, 9.275, 1.099], [5.019, 7.162, 5.996], [7.065, 0.04, 4.253], [10.225, 7.401, 10.294], [9.072, 9.773, 3.333], [7.805, 8.576, 0.014], [9.768, 5.081, 6.334], [6.561, 11.051, 7.49], [4.271, 5.867, 3.757], [6.848, 1.73, 0.594], [9.165, 7.267, 7.603], [0.487, 2.873, 6.899], [4.256, 1.719, 0.128], [1.339, 6.055, 10.816], [0.409, 6.998, 6.344], [0.182, 9.526, 4.706], [7.12, 10.324, 1.743], [7.208, 5.472, 6.491], [6.306, 6.118, 2.107], [4.468, 3.762, 6.218], [2.304, 8.229, 7.545], [2.645, 7.669, 5.008], [0.734, 3.203, 4.227], [3.733, 4.44, 11.079], [2.237, 9.71, 9.641], [2.314, 11.106, 4.353], [3.854, 6.965, 1.272], [9.401, 2.815, 5.266], [8.756, 1.255, 8.496], [10.924, 10.928, 9.119], [4.652, 10.919, 3.252], [0.055, 3.219, 1.621], [0.271, 0.186, 2.728], [2.893, 3.735, 8.369], [0.537, 2.984, 10.031], [6.936, 2.699, 6.784], [6.028, 10.75, 10.523], [5.209, 3.505, 2.213], [0.035, 5.41, 3.084], [3.608, 7.363, 9.654], [4.528, 9.392, 8.24], [5.963, 1.985, 9.262], [5.175, 9.937, 5.684], [2.695, 5.7, 6.706], [2.031, 1.055, 8.773], [8.706, 10.898, 10.743]], "Si": [[0.851, 4.006, 2.809], [5.489, 0.01, 4.599], [4.161, 7.266, 4.628], [9.751, 6.191, 3.218], [10.619, 3.338, 0.115], [7.335, 10.119, 0.158], [8.232, 2.198, 1.229], [3.175, 8.666, 8.826], [11.001, 2.508, 5.424], [8.511, 8.703, 7.322], [3.108, 0.141, 2.915], [4.876, 6.772, 2.475], [5.707, 2.895, 5.681], [2.01, 7.142, 6.409], [1.325, 11.049, 9.707], [9.791, 8.981, 4.546], [0.704, 11.005, 4.279], [5.674, 1.263, 10.708], [5.686, 9.75, 7.207], [0.878, 10.491, 1.446], [7.991, 10.916, 2.957], [3.744, 4.657, 7.366], [10.392, 6.256, 7.215], [10.996, 5.984, 10.157], [9.335, 11.033, 9.245]], "Ti": [[9.539, 8.196, 0.614], [8.401, 4.309, 5.439], [3.644, 3.077, 1.375], [3.155, 6.093, 10.962], [1.41, 2.723, 8.466], [6.629, 4.424, 2.745], [6.105, 6.522, 7.251]]}}, "run_times": ["melt and quench on the learned potential PET-MAD-S 1.6 (with VASP's single points, to correct its pressure), 6 runs (99 to 102 atoms): 4,801 to 10,071 s each on 4 vCPUs (AMD EPYC).", "r²SCAN+rVV10 relaxation in VASP, 6 runs (99 to 102 atoms): 444 to 1,312 s each on 16 vCPUs (AMD EPYC).", "r²SCAN response to a field in VASP, 4 runs (99 to 102 atoms): 1,131 to 2,720 s each on 16 vCPUs (AMD EPYC).", "r²SCAN+rVV10 force constants in VASP, 4 runs (99 to 102 atoms): 730 to 1,792 s each on 16 vCPUs (AMD EPYC, Intel Xeon).", "r²SCAN+rVV10 elastic constants in VASP, 6 runs (99 to 102 atoms): 1,457 to 2,369 s each on 16 vCPUs (AMD EPYC, Intel Xeon).", "HSE06 levels in VASP, 4 runs (99 to 102 atoms): 135 to 252 s each on 16 vCPUs (AMD EPYC, Intel Xeon).", "r²SCAN optical spectrum in VASP, 4 runs (99 to 102 atoms): 304 to 848 s each on 16 vCPUs (AMD EPYC).", "r²SCAN response to a field in VASP (again, by damped steps, as the Born charges had missed their sum rule) (99 atoms): 2,558 s on 16 vCPUs (AMD EPYC)."]}